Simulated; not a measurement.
{"formula": "Mg2FeV3O11", "space_group": "P-1", "property": "altermagnetism and spin splitting", "method": {"name": "r²SCAN+U (U = 2.5 eV on Fe and 1 eV on V)", "program": "dft", "known_error": "Its classing of a given order agreed with a second analysis for all 137 antiferromagnets in our tests, so it is as sure as the calculated order and structure."}, "notes": ["The remaining notes are on the crystal's structure and ground state.", "In our tests on oxides, the gap in r²SCAN with a U missed measured ones by 0.5 eV on average, and was about as often too wide as too narrow.", "r²SCAN+U can choose the wrong magnetic order, or give one to a crystal that really has none."], "values": {"is_altermagnet": false, "largest_spin_moment_within_a_sphere_μB": 3.99}, "structure": {"cell": {"a": 6.415, "b": 6.788, "c": 10.089, "alpha": 97.62, "beta": 103.17, "gamma": 101.53}, "sites": [["Mg", "2i", 0.1703, 0.3765, 0.3368], ["Mg", "2i", 0.3054, 0.327, 0.9962], ["Fe", "2i", 0.2438, 0.9961, 0.7279], ["V", "2i", 0.2667, 0.8299, 0.0325], ["V", "2i", 0.3016, 0.9265, 0.3747], ["V", "2i", 0.3324, 0.5091, 0.7039], ["O", "2i", 0.0069, 0.7341, 0.0164], ["O", "2i", 0.0961, 0.0566, 0.3327], ["O", "2i", 0.1657, 0.6901, 0.71], ["O", "2i", 0.1894, 0.6842, 0.3468], ["O", "2i", 0.2604, 0.2918, 0.7734], ["O", "2i", 0.2874, 0.019, 0.9319], ["O", "2i", 0.3054, 0.4263, 0.5392], ["O", "2i", 0.37, 0.9963, 0.5648], ["O", "2i", 0.3687, 0.6282, 0.9827], ["O", "2i", 0.3913, 0.3787, 0.2213], ["O", "2i", 0.3996, 0.9413, 0.2085]], "relaxed_in": "r²SCAN+U (U = 2.5 eV on Fe and 1 eV on V)", "starting_structure": "a calculated one from the Open Quantum Materials Database"}, "ground_state": {"method": "r²SCAN+U", "program": "dft", "energy_above_hull_meV_per_atom": 4, "magnetic_order": "antiferromagnetic"}, "notes_on_the_results": {"notes": ["In the calculated order, spins are parallel out to 4.95 Å, and opposed in all of the Fe–Fe pairs at 5.71 Å and in all at 6.23 Å. The real crystal's pattern can be another.", "It isn't an altermagnet, since a translation takes one spin's atoms to the other's, which makes the two spins' bands the same at every k-point. None of the orders that were searched is one."]}}